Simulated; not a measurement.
{"formula": "TiS", "space_group": "P6_3/mmc", "property": "pair of antisites", "of": {"defect": "S and Ti on each other's sites", "charge": 0}, "method": {"name": "r²SCAN supercell, relaxed in a fixed cell", "program": "dft", "known_error": "It wasn't checked against measurement; in our tests larger cells changed it by up to 0.52 eV, and may change it by more where the two atoms aren't neighbours or leave their sites."}, "notes": ["Those differ slightly, which adds to the error of any difference between the runs, and can by itself fail a check.", "The remaining notes are on the crystal's structure and ground state.", "A real form can lie above another if it is made at high pressure or temperature. DFT can also misrank two forms, as r²SCAN puts rutile above anatase, and hcp Co above bcc."], "values": {"energy_to_exchange_two_nearby_atoms_eV": null}, "structure": {"cell": {"a": 3.266, "c": 6.418}, "sites": [["Ti", "2a", 0, 0, 0], ["S", "2c", "1/3", "2/3", 0.25]], "relaxed_in": "r²SCAN", "starting_structure": "a measured one from the Crystallography Open Database"}, "ground_state": {"method": "r²SCAN", "program": "dft", "energy_above_hull_meV_per_atom": 65, "magnetic_order": "none"}, "notes_on_the_results": {"notes": ["Its energy isn't settled. It changes the moments of atoms over 5.2 Å away by up to 0.5 μB, so either its own holes or electrons have settled far from it, or the whole supercell has turned magnetic. In a supercell of 72 atoms that repeats every 9.8 Å, the calculation gave 9.11 eV for the exchange of S–Ti (4.10 Å). The cell's net moment changed by 1.15 μB. A lone swap's energy in this crystal may be very different, so nothing here counts as a value. A learned potential (PET-OMat) gave DFT its first guess. S–Ti (2.48 Å) doesn't count, since on relaxing one of the two atoms goes back to its own site. But the exchange of S–Ti (2.48 Å) then leaves another defect, with an atom of Ti 2.0 Å from the nearest Ti site. That takes only about 4.7 eV, on the relaxation's k-points and with no further check, so the crystal may disorder more easily than its swap suggests.", "The remaining notes are on the crystal's structure and ground state.", "The crystal lies 65 meV per atom above another structure of this formula, one from the Materials Project in space group P-6m2."]}, "run_times": {"this_property": ["The learned potential PET-OMat, relaxations of a supercell with an antisite pair, 2 runs (72 atoms, 1 defect position): 22 to 50 s each on 16 vCPUs (AMD EPYC).", "r²SCAN relaxation in a fixed cell, 7 runs (72 atoms, 3×3×3 k-mesh): from 2.0 min (7 steps) to 8.2 min (spin-polarised, 5 steps) on 16 vCPUs (AMD EPYC), summing to 33 min.", "r²SCAN single point, 3 runs (72 atoms, 3×3×3 k-mesh, spin-polarised): 3.4 to 8.2 min each on 16 vCPUs (AMD EPYC), summing to 16 min.", "r²SCAN single point, 2 runs (4 atoms): 5 s (486 k-points) and 9 s (3,240 k-points) on 4 vCPUs (AMD EPYC).", "r²SCAN single point, with its SCF unconverged, 3 runs (72 atoms, 3×3×3 k-mesh, spin-polarised): 38 to 42 min each on 16 vCPUs (AMD EPYC), summing to 2.0 h.", "r²SCAN single point, 3 runs (72 atoms, 3×3×3 k-mesh, spin-polarised): 91 min to 4.5 h each on 32 vCPUs (AMD EPYC), summing to 9.1 h.", "r²SCAN relaxation in a fixed cell, 2 runs (72 atoms, 3×3×3 k-mesh): 1.7 min (5 steps) and 13 min (spin-polarised, 10 steps) on 16 vCPUs (AMD EPYC).", "r²SCAN single point (72 atoms, 180 k-points, spin-polarised): 17 min on 16 vCPUs (AMD EPYC).", "Together these used 346 vCPU-hours.", "Its runs, timed or not, include those on the perfect crystal."]}}